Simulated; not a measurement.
{"material": "amorphous Ge₄₄Si₂₂Se₃₄", "family": "infrared chalcogenide glasses", "design": {"base": "Ge", "second": "Se", "second_percent": 34, "third": "Si", "third_percent": 22, "fourth": null, "fourth_percent": 0}, "nominal_atomic_percent": {"Ge": 44.0, "Se": 34.0, "Si": 22.0}, "method": "A learned potential (a NEP) cooled 6 melts of about 100 atoms (starting temperature 1200 K) at 0.7 K/ps, under 0.3 GPa, and another, PET-MAD, annealed them. r²SCAN+rVV10 then relaxed each glass's atoms and volume at 0 K. The melts were cooled under a load, which was chosen to bring six trial glasses near their measured densities. So fast a quench leaves more disorder than a real glass has, and the composition may really crystallise or unmix. VASP then calculated the cells in r²SCAN+rVV10 at one k-point, without spin. A cell counts as relaxed if no force is over 0.15 eV/Å. A learned potential proposes how the ions follow a strain or a field, and directions in which it slides are pinned. That can leave one cell's modulus a fifth too high. The moduli are Voigt's averages, an upper bound. Neighbours are counted within 0.4 Å of the sum of their covalent radii but not across four-membered rings, and their means are over the atoms. The mean bond length averages each kind of bond's median. The formation energy is from the elements' crystals and molecules, whose runs had their own cutoff and k-meshes, with no correction. The electrons' responses are plain r²SCAN's. The spectrum is of independent electrons on a finer mesh, with the empty bands raised by HSE06's shift. Tauc's line is fitted where α is 100,000 to 400,000 per cm. The index is at 1550 nm, from that spectrum alone. The index leaves out the defects' absorption, below the Tauc gap or under 0.25 eV in r²SCAN. From that cut up to the foot of the range of Tauc's fit, or to 0.2 eV above the cut if that is higher, ε₂ is capped by a curve of Tauc's form, (1 − cut/E)², which is scaled to meet the spectrum there, so that ε₂ falls to zero with no step. That shape is a choice. The index's standard error holds the cut and the cap still. A nearly gapless cell's index can be a fifth from the others'.", "check_against_measurements": {"summary": "Against measurements on chalcogenide films and glasses, this method's mean error, and its root-mean-square error in a change, were: density 3% low and 4% (32 cases, and 1 with no value); Young's modulus 14% low and 20% (32 cases); index 7% high and 11% (18 cases); dielectric constant κ 4% high and 24% (8 cases, and 2 with no value); Tauc gap 22% low and 29% (27 cases). Over amorphous materials of all sorts, they were 1% high and 2% for 50 bond lengths, and 1% high and 13% for 53 coordination numbers. Between like materials the Tauc gap did no better than predicting no change. There were too few cases to judge dielectric constant κ. No formation energy or thermal conductivity was compared. The check didn't have the cap on the spectrum, so the errors with that are untested.", "properties": {"density": {"bar": "met", "least_change_taken_as_resolved": "10%"}, "Young's modulus": {"bar": "missed, with an error in a change of 20%, against a bar of 13% and 44% for predicting no change", "least_change_taken_as_resolved": "22%"}, "refractive index": {"bar": "missed, with an error in a change of 11%, against a bar of 3.5% and 22% for predicting no change", "least_change_taken_as_resolved": "13%"}, "mean bond length": {"bar": "missed, with an error in a change of 2.7% among films, against a bar of 2% and 22% for predicting no change", "least_change_taken_as_resolved": "4%"}, "mean coordination number": {"bar": "missed, with an error in a change of 13% (15% among films), against a bar of 10% and 69% for predicting no change", "least_change_taken_as_resolved": "17%"}}, "failed": {"Tauc gap, between like materials": "an error in a change of 29%, against a bar of 9% and 24% for predicting no change"}}, "density_g_per_cm3": {"mean": 4.392, "standard_error": 0.016, "cells": 6}, "youngs_modulus_gpa": null, "refractive_index": {"mean": 3.588, "standard_error": 0.035, "cells": 4}, "static_dielectric_constant": {"mean": 16.602, "standard_error": 0.508, "cells": 3}, "tauc_gap_ev": {"mean": 0.878, "standard_error": 0.034, "cells": 4}, "mean_coordination": {"mean": 3.333, "standard_error": 0.008, "cells": 6}, "mean_bond_length_angstrom": {"mean": 2.425, "standard_error": 0.004, "cells": 6}, "formation_energy_ev_per_atom": {"mean": -0.041, "standard_error": 0.005, "cells": 6}, "reuss_lower_bound_on_youngs_modulus_gpa": null, "neighbours": {"Ge": {"Ge": {"number": 2.098, "median_distance_angstrom": 2.494}, "Se": {"number": 0.977, "median_distance_angstrom": 2.467}, "Si": {"number": 0.784, "median_distance_angstrom": 2.42}}, "Se": {"Ge": {"number": 1.265, "median_distance_angstrom": 2.467}, "Si": {"number": 0.956, "median_distance_angstrom": 2.297}}, "Si": {"Ge": {"number": 1.568, "median_distance_angstrom": 2.42}, "Se": {"number": 1.477, "median_distance_angstrom": 2.297}, "Si": {"number": 0.955, "median_distance_angstrom": 2.358}}}, "spectrum": {"note": "Near and below the gap it includes the defect states that so fast a quench leaves. There one cell's transition can dominate, and so coarse a mesh can exaggerate it. Points that those lowest transitions dominate are left out.", "photon_energy_ev": [0.9, 1.4, 1.9, 2.4, 2.9, 3.4, 3.9], "epsilon_2": [3.22, 4.271, 6.236, 8.674, 10.687, 12.12, 13.421]}, "each_cells_hse06_gap_between_levels_at_gamma_ev": [0.885, 0.731, 0.786, 0.908], "hse06_shift_of_the_spectrum_ev": 0.353, "each_cells_refractive_index": [3.482, 3.62, 3.63, 3.618], "notes_on_the_results": {"why_null": "Values of youngs_modulus_gpa and reuss_lower_bound_on_youngs_modulus_gpa that aren't known to be sound are left out.", "remarks": ["Cell 3 gave no response to a field. Its gap in r²SCAN is under 0.25 eV on the spectrum's finer mesh, which is too narrow for a finite field, and its response is left out.", "HSE06's highest filled and lowest empty levels at Γ may be a defect's.", "HSE06's shift is how much further apart it puts the six levels on each side of the gap, on average, than r²SCAN does.", "Tauc's line is fitted to the cells' mean r²SCAN spectrum of independent electrons, raised by HSE06's shift, where α is 100,000 to 400,000 cm⁻¹.", "The cells that have a spectrum have a mean density of 4.378 g/cm³.", "The index depends on the place and the shape of its cut. With a linear ramp from 0.2 eV below the cut to 0.2 eV above it, in place of the cap, it would be 3.798."]}, "run_times": ["melt and quench on a learned NEP in LAMMPS, and an anneal on PET-MAD-S 1.6, 6 runs (100 atoms): 784 to 1,243 s each on 4 vCPUs (AMD EPYC, Intel Xeon).", "r²SCAN+rVV10 relaxation in VASP, 6 runs (100 atoms): 334 to 935 s each on 16 vCPUs (AMD EPYC, Intel Xeon).", "r²SCAN response to a field in VASP, 4 runs (100 atoms): 1,103 to 1,604 s each on 16 vCPUs (AMD EPYC, Intel Xeon).", "r²SCAN+rVV10 force constants in VASP, 4 runs (100 atoms): 393 to 729 s each on 16 vCPUs (AMD EPYC).", "r²SCAN+rVV10 elastic constants in VASP, 6 runs (100 atoms): 607 to 895 s each on 16 vCPUs (AMD EPYC).", "HSE06 levels in VASP, 4 runs (100 atoms): 109 to 191 s each on 16 vCPUs (AMD EPYC).", "r²SCAN optical spectrum in VASP, 4 runs (100 atoms): 311 to 682 s each on 16 vCPUs (AMD EPYC, Intel Xeon)."]}